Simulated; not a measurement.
{"formula": "Cs3RbZn2F9", "space_group": "P-3m1", "property": "orbital make-up of the electronic states", "method": {"name": "r²SCAN, with Löwdin's projections of the states", "program": "our DFT code", "known_error": "In our tests on 61 crystals, our DFT code and VASP agreed within 0.05 eV on a centre and 1 point on a share nine times in ten, but another choice of orbitals often changes a share by 10 to 60% of itself, and typically moves a centre by 0.1 eV, or by 0.3 for an early metal's d and 0.7 for a metal's p."}, "notes": ["Our DFT code projects the states on free atoms' orbitals, made orthogonal by Löwdin's method, and our own script averages over energy, so counts and shares are approximate.", "A shell's centre is the mean energy of the middle 80% of its filled states, over all its element's atoms, and its marks are the means around their 10% and 90% points. Its count includes its share of the bonds, so a formally empty shell has one too.", "What a shell has below the lowest energy that is counted, as in the 2s bands of N, O and F, is left out, so its count can be short.", "In our tests against measurement (in arXiv:1505.05245 and arXiv:2007.11150), r²SCAN put the d states of Zn and Cd 1.6 to 3.2 eV too high.", "Energies are from the Fermi level, and states are counted down to −12 eV, or −17 for Cs 5p, Rb 4p and Zn 3d. A shell may have gaps between its marks, so its centre is a mean and needn't be a level. Weight in a distant band can pull a mark far out, and the centre too.", "Densities of states are of both spins, and are converged to about 5%, except beside narrow peaks and in dips. Those at the Fermi level are averaged over about 0.1 eV, so beside a steep edge they take in its tail.", "The empty d shells of Cs and Rb aren't projected on, though those of Ca, Sr and Ba are. So the other atoms' figures take in part of that weight, and can read up to about a fifth higher than they would beside one of those three.", "The rest of the states lies in shells that aren't named, such as most elements' outer s, or in no orbital, as between the atoms. Most metals' empty p shells aren't projected on, so their neighbours' counts and shares take in part of that weight.", "These states are calculated without spin–orbit coupling, which would split Cs 5p and Rb 4p.", "The remaining notes are on the crystal's structure and ground state.", "Without a U, r²SCAN can turn an insulating oxide or halide with moments into a metal.", "r²SCAN can give a metal moments that are too large, or that the real one lacks, and can choose the wrong order."], "caution": "The crystal's structure or ground state is in some doubt; see the notes after the results.", "values": {"filled_shells": {"Cs 5p": {"electrons_per_atom": 5.9, "centre_eV": -5.02, "lower_mark_eV": -5.5, "upper_mark_eV": -3.3}, "Rb 4p": {"electrons_per_atom": 5.9, "centre_eV": -7.64, "lower_mark_eV": -7.7, "upper_mark_eV": -6.3}, "Zn 3d": {"electrons_per_atom": 9.8, "centre_eV": -4.01, "lower_mark_eV": -5.0, "upper_mark_eV": -1.5}, "F 2p": {"electrons_per_atom": 5.8, "centre_eV": -1.68, "lower_mark_eV": -4.2, "upper_mark_eV": -0.7}}, "states_at_the_fermi_level_per_eV_per_atom": 0.3, "mean_states_per_eV_per_atom_in_ranges_from_the_fermi_level": {"−1.5 to 0 eV": 1.43, "−0.3 to 0 eV": 0.22, "0 to 0.3 eV": 0.22, "0 to 1.5 eV": 0.044}, "shares_at_the_fermi_level_percent": {"F 2p": 71, "Zn 3d": 26, "the rest": 2}, "states_at_the_fermi_level_per_eV_per_atom_of_its_element": {"Zn 3d": 0.6, "F 2p": 0.36}}, "structure": {"cell": {"a": 6.213, "c": 7.902}, "sites": [["Cs", "1a", 0, 0, 0], ["Cs", "2d", "1/3", "2/3", 0.3331], ["Rb", "1b", 0, 0, 0.5], ["Zn", "2d", "1/3", "2/3", 0.8577], ["F", "3e", 0.5, 0, 0], ["F", "6i", 0.187, 0.813, 0.7151]], "relaxed_in": "r²SCAN", "starting_structure": "a calculated one from the Alexandria database"}, "ground_state": {"method": "r²SCAN", "program": "our DFT code", "energy_above_hull_meV_per_atom": 27, "magnetic_order": "ferromagnetic", "kind_of_order_is_decided_in_this_method": false}, "notes_on_the_results": {"notes": ["Within 1.5 eV of the Fermi level the density of states, per eV and atom and averaged over about 0.1 eV, is highest (2.84) at −1.30 eV. It stays above half of that from −1.78 to −0.73 eV, which reaches beyond those 1.5 eV. Within 1.5 eV of the Fermi level it is lowest (0.000) at the upper end of that range.", "The remaining notes are on the crystal's structure and ground state.", "The magnetic order is undecided, since a rougher run with opposed spins, which are slight within the atomic spheres, ended near or below parallel spins and wasn't followed up.", "The ground state's Fermi level lies about 0.2 eV below a gap of about 5.7 eV, with 1 hole between them for every 15 atoms."]}, "run_times": {"this_property": ["Our DFT code, r²SCAN single point with density of states (15 atoms, 245 k-points, 1,296-point k-mesh for the density of states, spin-polarised): 28 s on 16 vCPUs (AMD EPYC)."]}}